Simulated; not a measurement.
{"material": "BaGeO₃/CaZrO₃ on BaGeO₃(001)", "family": "junctions of perovskite oxides", "design": {"substrate": "BaGeO3", "face": "001", "first": "BaGeO3", "second": "CaZrO3"}, "method": "PAW at 520 eV. Each layer is relaxed in r²SCAN as a strained bulk crystal. Its band edges are those of a dielectric-dependent hybrid, which is PBE0 with its share of exact exchange set once to the inverse of the layer's electronic permittivity in r²SCAN. r²SCAN adds the shifts from a finer k-mesh and from spin–orbit coupling. The potentials at the atoms of an r²SCAN superlattice line up the two layers, whose middles are held while the interfaces relax, and the barriers are the mean of its two interfaces'.", "check_against_measurements": {"summary": "The barrier for holes was compared with five measured junctions (Schafranek et al., 2011; Treske et al., 2015; Baniecki et al., 2017; Kim et al., 2019; Hoffmann et al., 2026), which are too few for a verdict. Two of the five are photoemission values that their authors think 0.3 and 0.4 eV too small, and two more junctions were left out since laboratories disagree. Its mean error was 0.58 eV in a value, more than the measured values' mean size of 0.34 eV, and 0.43 eV in a change between two junctions, which beats predicting no change (0.73 eV) only through one of the five. Two barriers calculated as 1.1 eV were measured as 0.16 and 0.30 eV, and one calculated as −0.54 eV as 0.15 eV. HSE06, which hadn't been chosen beforehand, did better on the same five, with 0.37 eV in a value and 0.16 eV in a change. The barrier for electrons did worse than predicting no change, with a mean error of 1.2 eV on six junctions, whose values were derived from valence offsets and gaps, or from tunnelling fits that their authors call underestimates (Kim et al., 2017 and 2019; Cho et al., 2021). Alloys and the gaps are unchecked.", "properties": {"barrier for holes": {"bar": "missed, with too few cases, an error in a change of 0.43 eV, against a bar of 0.35 and 0.73 for predicting no change, and an error in a value of 0.58 eV, against a bar of 0.17", "least_change_taken_as_resolved": "0.75 eV"}}, "failed": {"barrier for electrons": "an error in a change of 0.83 eV, against a bar of 0.13 and 0.27 for predicting no change"}}, "no_result": "A layer has next to no gap in r²SCAN, so it has no permittivity to set the hybrid by.", "run_times": ["r²SCAN relaxation of a strained layer in the DFT code, 4 runs (20 atoms): 23 to 65 s each on 16 vCPUs (AMD EPYC, Intel Xeon).", "r²SCAN bands and permittivity of a strained layer in the DFT code, with no result: 7 s on 16 vCPUs (AMD EPYC).", "r²SCAN bands and permittivity of a strained layer in the DFT code (20 atoms): 104 s on 16 vCPUs (Intel Xeon).", "r²SCAN relaxation of the superlattice (120 atoms): 377 s on 16 vCPUs (Intel Xeon)."]}